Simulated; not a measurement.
{"formula": "GaAl3P4", "space_group": "P-43m", "property": "a dopant's or impurity's charge states, levels and formation energy", "of": {"defect": "B on Ga's site"}, "series": ["Guests on Ga's site in GaAl3P4 (P-43m)", "B on Ga's site in different crystals"], "results": {"r²SCAN": {"method": {"name": "r²SCAN supercell at one k-point, searched from several starting structures in PBEsol, corrected for its size, and set against HSE06's band edges, with the energies of the states that are stable or nearly so from a larger supercell of 96 atoms", "program": "VASP 6.6.1 for the supercells and the alignment of the band edges, and our DFT code for the host's permittivities, gap in HSE06 and competing phases, with our own scripts for the search, the relaxations and the size correction", "known_error": "As it's run here, against 16 measured levels of s and p elements on a site (12 in Si or Ge), this method was 0.09 eV off on average, or 7% of the gap (34% at worst), where guessing mid-gap is 31% off. That passed our mark. It gave no value for 2 more. The tests of the method as it's run here weren't blind: the calculation, and our rules for which values count, were refined after results on those cases had been seen, though nothing was fitted to them. Formation energies were checked only for 8 interstitial 3d metals in Si, and were 0.43 eV (16%) from measured ones on average, and mostly too low.", "formation_energies": "They are VASP's, all shifted by under 0.01 eV, which is our DFT code's difference from it on single points at a charge of 0, each with its own elements. That is because VASP's PAW files here are lighter."}, "values": {"host_band_gap_in_HSE06_eV": 2.31, "stable_charges": [0], "transition_levels": [], "formation_energy_with_fermi_level_at_valence_band_top_eV": {"0": 1.45}, "formation_energy_with_fermi_level_in_mid_gap_eV": 1.45, "growth_for_these_energies": {"favours_the_defect": "most", "chemical_potentials_from_elements_at_0_K_eV": {"B": -0.26, "Ga": -0.35}, "in_equilibrium_with": ["solid BP from the Materials Project", "solid GaP from the Materials Project"]}}, "bader_charges": {"method": "Bader's partition of r²SCAN's density in our DFT code, on VASP's structures and spins, in units of e. They are usually much smaller than formal charges.", "by_the_cell's_charge": {"0": {"guest": 0.56, "atom_that_it_replaces": 0.93, "nearest_neighbours": [{"element": "P", "count": 4, "mean_charge": -1.76, "in_the_perfect_crystal": -1.89}]}}}, "second_code": {"method": "Our DFT code repeated the stable states in r²SCAN as single points on VASP's structures and spins, with its own PAW files and its own energies of the elements. It then searched each for a lower electronic state, with the spin free and the atoms held. The structures, the band edges, any change in a larger supercell and any hydrogen-like estimate are taken from the first calculation, so those aren't checked.", "formation_energy_from_the_elements_in_mid_gap": {"VASP_eV": 1.54, "dft_eV": 1.54, "difference_as_percent": -0.1}, "search_by_charge": {"0": "It found no state more than 0.05 eV lower."}}}, "HSE06": {"method": {"name": "HSE06 supercell at one k-point, with the atoms relaxed from where r²SCAN left them after a search in PBEsol, and corrected for its size, with r²SCAN's changes of energy in a larger supercell of 96 atoms", "program": "Our DFT code, after the semilocal runs in VASP 6.6.1, with our own scripts for the search, the relaxations and the size correction", "known_error": "As it's run here, against 18 measured levels of s and p elements on a site (13 in Si or Ge), this method was 0.08 eV off on average, or 9% of the gap (36% at worst), and mostly too high, where guessing mid-gap is 32% off. That passed our mark. The tests of the method as it's run here weren't blind: the calculation, and our rules for which values count, were refined after results on those cases had been seen, though nothing was fitted to them."}, "values": {"host_band_gap_eV": 2.31, "stable_charges": [0], "transition_levels": []}}, "DD-RSH-CAM": {"method": {"name": "DD-RSH-CAM supercell at one k-point, with the atoms relaxed from where r²SCAN left them after a search in PBEsol, and corrected for its size, with r²SCAN's changes of energy in a larger supercell of 96 atoms", "program": "Our DFT code, after the semilocal runs in VASP 6.6.1, with our own scripts for the search, the relaxations and the size correction", "known_error": "As it's run here, against 16 measured levels of s and p elements on a site (13 in Si or Ge), this method was 0.10 eV off on average, or 10% of the gap (42% at worst), and mostly too high, where guessing mid-gap is 31% off. That passed our mark. It gave no value for 2 more. The tests of the method as it's run here weren't blind: the calculation, and our rules for which values count, were refined after results on those cases had been seen, though nothing was fitted to them."}, "values": {"host_band_gap_eV": 2.46, "stable_charges": [0], "transition_levels": []}}}, "agreement": "The functionals r²SCAN, HSE06 and DD-RSH-CAM agree that this defect stays neutral, with no donor or acceptor level. These results aren't independent: the hybrids start from r²SCAN's structures and spins, or from each other's, and try no other charge, and r²SCAN takes HSE06's band edges.", "formation_energy_from_the_elements_in_mid_gap": {"about": "The guest comes from its element at 0 K, and any atom that it replaces returns to its own, so no compound limits their chemical potentials. The Fermi level is in the middle of HSE06's gap, and each method has its own lowest charge there. The elements have r²SCAN's structures and magnetic orders in each method, but for weak moments and moves worth under 0.05 eV, and any change that r²SCAN found in a larger supercell is added in each. Unless it's noted otherwise, the r²SCAN and rev-vdW-DF2 values are VASP's, shifted by our DFT code's difference from it on single points in r²SCAN. The HSE06 value comes from the same code and supercells as its levels, with no dispersion forces. The rev-vdW-DF2 value comes from single points in VASP on r²SCAN's structures and spins, at each charge within 0.5 eV of the lowest in r²SCAN. HSE06's and rev-vdW-DF2's formation energies haven't been checked against measurements.", "r²SCAN": {"program": "VASP, shifted towards our DFT code", "charge": 0, "energy_eV": 1.54}, "HSE06": {"program": "our DFT code", "charge": 0, "energy_eV": 1.53, "by_charge_with_fermi_level_at_valence_band_top_eV": {"0": 1.53}}, "rev-vdW-DF2": {"program": "VASP, shifted towards our DFT code", "charge": 0, "energy_eV": 1.19}, "agreement": {"on_the_sign": "they agree", "spread_eV": 0.35, "spread_as_percent_of_the_mean_size": 25}}, "explaining_quantities": {"about": "These are for the first supercell, and the charges that came out stable, except those whose energy is only an estimate. Each functional relaxes from the last one's structure, and stops once it's predicted to gain under 8 meV more (16 in r²SCAN, after its first step), so distances may be a few hundredths of an Å off its own minimum, or still the last one's. One k-point can split bonds that should be equal, by as much as 6% for a soft centre in a narrow gap, and so a splitting of that size doesn't show a real distortion. A guest's move off its site may be false too. Orbitals are Kohn–Sham ones at the supercell's one k-point, which misses the band edges, and count from that functional's own valence-band top with no correction for the cell's charge, so they aren't transition levels. The nearest atoms needn't all be bonded.", "host_band_edges_on_r²SCAN's_structure_with_the_mean_potentials_aligned": {"r²SCAN": {"valence_band_top_eV": 0.0, "conduction_band_bottom_eV": 1.94}, "HSE06": {"valence_band_top_eV": -0.29, "conduction_band_bottom_eV": 2.02}}, "host_static_permittivity_in_r²SCAN_principal_values": [10.0, 10.0, 10.0], "r²SCAN": {"moments_and_shares": "within VASP's atomic spheres", "nearest_atoms_of_the_replaced_atom_Å": {"P": [2.37, 2.37, 2.37, 2.37]}, "by_charge": {"0": {"nearest_atoms_Å": {"P": [2.07, 2.07, 2.07, 2.07]}, "guest_off_its_site_Å": 0.01, "largest_move_of_a_host_atom_Å": 0.31, "the_cell's_moment_μB": 0, "highest_filled_orbital": {"eV": -0.43, "percent_on_the_guest": 0}, "lowest_empty_orbital": {"eV": 2.32, "percent_on_the_guest": 9}}}}, "HSE06": {"moments_and_shares": "Hirshfeld's and Voronoi's, in our DFT code", "nearest_atoms_of_the_replaced_atom_Å": {"P": [2.37, 2.37, 2.37, 2.37]}, "by_charge": {"0": {"no_atom_moved_in_this_functional": true, "nearest_atoms_Å": {"P": [2.07, 2.07, 2.07, 2.07]}, "guest_off_its_site_Å": 0.01, "largest_move_of_a_host_atom_Å": 0.31, "the_cell's_moment_μB": 0, "highest_filled_orbital": {"eV": -0.46, "percent_on_the_guest": 0}, "lowest_empty_orbital": {"eV": 2.72, "percent_on_the_guest": 3}}}}, "DD-RSH-CAM": {"moments_and_shares": "Hirshfeld's and Voronoi's, in our DFT code", "nearest_atoms_of_the_replaced_atom_Å": {"P": [2.38, 2.38, 2.38, 2.38]}, "by_charge": {"0": {"nearest_atoms_Å": {"P": [2.07, 2.07, 2.07, 2.08]}, "guest_off_its_site_Å": 0.01, "largest_move_of_a_host_atom_Å": 0.31, "the_cell's_moment_μB": 0, "highest_filled_orbital": {"eV": -0.45, "percent_on_the_guest": 0}, "lowest_empty_orbital": {"eV": 2.89, "percent_on_the_guest": 3}}}}}, "structure": {"host": {"relaxed_in": "r²SCAN", "relaxed_by": "our DFT code", "cell": {"a": 5.473}, "sites": [["Ga", "1a", 0, 0, 0], ["Al", "3c", 0, 0.5, 0.5], ["P", "4e", 0.2502, 0.2502, 0.2502]], "starting_structure": "an ordered model of a disordered alloy, made by putting other elements into a structure from the Materials Project or the Crystallography Open Database and relaxing it with the learned potential PET-OMat"}, "defect_in_r²SCAN": {"supercell_vectors_Å": [[-5.473, -5.473, 5.473], [-5.473, 5.473, 5.473], [-5.473, 0.0, -10.945]], "the_16_nearest_atoms_from_the_guest_by_charge_Å": {"0": [["P", -1.19, 1.19, -1.19], ["P", 1.19, 1.19, 1.19], ["P", -1.2, -1.19, 1.2], ["P", 1.2, -1.19, -1.2], ["Al", 2.68, 2.67, -0.02], ["Al", 0.02, 2.67, -2.68], ["Al", -0.01, 2.67, 2.68], ["Al", 0.0, -2.68, 2.67], ["Al", -2.68, -0.01, -2.67], ["Al", -2.68, 2.67, 0.02], ["Al", 0.0, -2.68, -2.67], ["Al", -2.67, -2.68, -0.01], ["Al", 2.68, -0.01, 2.67], ["Al", 2.68, -2.68, 0.0], ["Al", -2.68, 0.01, 2.69], ["Al", 2.68, 0.01, -2.7]]}}}, "notes": {"on all the methods": ["Charges from +2 to −2 were calculated, in a supercell of 48 atoms whose images lie 9.5 Å apart. There, at one mean-value k-point, away from Γ, VASP relaxed 19 defect structures with PBEsol, and then, with r²SCAN, the best at each charge that the defect held. A relaxation stops, often at its first step in the second functional, once it is predicted to gain under 4 meV more in the first or 8 meV in the second (16 after its first step), and that gain is counted. One that runs out of steps may have up to 50 meV left. The size correction (after Kumagai and Oba) uses a static permittivity of 10.0. Of the structures in PBEsol, 4 began from random distortions, at a charge of 0. Where PBEsol left other forms near the best there, the lowest few were relaxed in r²SCAN too. That stage found no clearly lower state that is counted.", "An electron that might trap itself beside it wasn't sought.", "Only the nearest neighbours are listed, so longer bonds may be left out.", "Every value leaves out spin–orbit coupling, which in r²SCAN narrows the host's gap by 0.02 eV (1%).", "The host was relaxed with its symmetry kept. On a coarser k-mesh that both codes took, VASP's gap with the supercell's PAW files differs from our DFT code's in HSE06 by +0.003 eV (+0.1%), and in DD-RSH-CAM by +0.009 eV (+0.4%).", "DD-RSH-CAM's share of exact exchange comes from the electronic permittivity in r²SCAN, and wasn't made self-consistent. Fitted to the screening in the random-phase approximation on r²SCAN's bands, its inverse range is 1.24 Å⁻¹.", "The search can still miss a lower structure. In 91 settled defects of a random sample, twelve further random starting structures at each charge that they held lowered the least energy at some Fermi level by over 0.1 eV in 11, in r²SCAN's first supercell. The median of those falls was 0.4 eV (17% of the gap), and the largest 1.9 eV. Counting unstable charges too, 27 of 424 states fell by over 0.1 eV. This record's values include no such further random structures.", "To scale any error here, 0.1 eV is 4.3% of this crystal's gap in HSE06. The tests and other runs of ours that the methods' notes cite mostly used earlier builds of the programs."], "on r²SCAN": ["Aligned by the mean electrostatic potential, HSE06's valence-band top lies 0.29 eV below r²SCAN's, and its conduction-band bottom 0.08 eV above r²SCAN's, whose gap is 1.94 eV with the supercell's settings. Unless it is said below, a deep level stays put while those edges move, so its depth changes by that edge's shift.", "With r²SCAN, VASP also relaxed the states that are stable or nearly so in a larger supercell, of 96 atoms whose images lie 13.4 Å apart, and corrected them likewise. That changed their energies by +0.02 eV at 0. The results include those changes, while the structures are the first cell's. Any other charge takes the change of the nearest one that was repeated. Counting from the valence-band top, the first cell alone gave no level in the gap.", "The defect is neutral at every Fermi level, with no level in the gap.", "At a charge of 0, it has 4 P at 2.07 Å, where Ga had 4 P at 2.37 Å.", "These energies put the crystal 3 meV per atom above its competing phases of other formulas, which is within the functional's error, so it is taken as level with them, which narrows the chemical potentials' range or fixes them.", "With the Fermi level at the valence-band top, the formation energy is 2.54 eV at a charge of +2. By these runs that charge is never stable, and in a larger cell the defect may not keep it.", "The chemical potentials rest on energies at 0 K in r²SCAN, by our DFT code, of the elements, the host and any competing phases, each relaxed within its symmetry and searched for lower magnetic states in small cells. Those phases were picked from lists of known and predicted crystals by earlier calculations and learned potentials' estimates, so one may have been missed. Unmeasured cells that seem to be only the host with a little of the guest weren't counted.", "The formation energy depends only on the difference between the two chemical potentials, and other pairs may give the same."], "on HSE06": ["Our DFT code then relaxed the perfect cell and two of the defect's structures in HSE06, on the same lattice. The perfect cell's atoms hardly moved. The valence-band top and the gap of 2.31 eV are HSE06's by our DFT code for the crystal's own cell, whose atoms were relaxed likewise, but on a k-mesh and with its symmetry kept. That hardly changed the gap.", "At each structure's end our DFT code searched for a lower electronic state, with the net spin free. The atoms were held in that search, so it can miss a state that is lower only once they have moved. For the states that count it found none more than 0.03 eV lower.", "With r²SCAN, VASP also relaxed the states that are stable or nearly so in a larger supercell, of 96 atoms whose images lie 13.4 Å apart, and corrected them likewise. That changed their energies by +0.02 eV at 0. HSE06 wasn't run in that cell, and its energies at those charges are given the same changes. Any other charge takes the change of the nearest one that was repeated.", "The defect is neutral at every Fermi level, with no level found in the gap. No positive state was found to be stable in the gap. No negative state was found to be stable in the gap.", "Counting from the valence-band top, the study from r²SCAN's energies, in the same gap, has no level in the gap.", "At a charge of 0, it has 4 P at 2.07 Å, where Ga had 4 P at 2.37 Å.", "The defect's own relaxation in HSE06 gained 0.00 eV at +2 and 0.00 eV at 0."], "on DD-RSH-CAM": ["Our DFT code then relaxed the perfect cell and two of the defect's structures in DD-RSH-CAM, on the same lattice. The perfect cell's atoms moved by up to 0.01 Å, which gained 0.01 eV, and the defect's structures were given the same moves beforehand. The valence-band top and the gap of 2.46 eV are DD-RSH-CAM's by our DFT code for the crystal's own cell, whose atoms were relaxed likewise, but on a k-mesh and with its symmetry kept. That widened the gap by 0.01 eV. DD-RSH-CAM's share of exact exchange falls from 100% at short range to 13% at long range, which is the inverse of the crystal's electronic permittivity, and is half way between at 0.4 Å.", "At each structure's end our DFT code searched for a lower electronic state, with the net spin free. The atoms were held in that search, so it can miss a state that is lower only once they have moved. For the states that count it found none more than 0.03 eV lower.", "With r²SCAN, VASP also relaxed the states that are stable or nearly so in a larger supercell, of 96 atoms whose images lie 13.4 Å apart, and corrected them likewise. That changed their energies by +0.02 eV at 0. DD-RSH-CAM wasn't run in that cell, and its energies at those charges are given the same changes. Any other charge takes the change of the nearest one that was repeated.", "The defect is neutral at every Fermi level, with no level found in the gap. No positive state was found to be stable in the gap (though the crossing (+2/0) lies only 0.44 eV inside the valence band). No negative state was found to be stable in the gap.", "Counting from the valence-band top, the study from r²SCAN's energies, in HSE06's gap of 2.3 eV, has no level in the gap.", "At a charge of 0, it has 4 P at 2.07 Å, where Ga had 4 P at 2.38 Å.", "The defect's own relaxation in DD-RSH-CAM gained 0.01 eV at +2 and 0.00 eV at 0."]}, "run_times": ["HSE06 single point, with a search for lower states, in our DFT code (48 atoms): 61 s on 8 vCPUs (AMD EPYC).", "HSE06 relaxation, with a search for lower states, in our DFT code, 3 runs (48 atoms): 26 to 214 s each on 8 vCPUs (AMD EPYC, Intel Xeon).", "HSE06 band edges of the host in our DFT code (8 atoms): 6 s on 16 vCPUs (AMD EPYC).", "HSE06 relaxation of the host's own cell in our DFT code (8 atoms): 13 s on 8 vCPUs (AMD EPYC).", "HSE06 band edges of the host in our DFT code (8 atoms): 11 s on 8 vCPUs (AMD EPYC).", "DD-RSH-CAM single point, with a search for lower states, in our DFT code (48 atoms): 70 s on 8 vCPUs (AMD EPYC).", "DD-RSH-CAM relaxation, with a search for lower states, in our DFT code, 3 runs (48 atoms): 40 to 323 s each on 8 vCPUs (AMD EPYC, Intel Xeon).", "DD-RSH-CAM band edges of the host in our DFT code (8 atoms): 5 s on 16 vCPUs (AMD EPYC).", "DD-RSH-CAM relaxation of the host's own cell in our DFT code (8 atoms): 17 s on 8 vCPUs (AMD EPYC).", "DD-RSH-CAM band edges of the host in our DFT code (8 atoms): 25 s on 8 vCPUs (Intel Xeon).", "HSE06 single point of a reference in our DFT code, 2 runs (4 to 12 atoms): 18 to 23 s each on 8 vCPUs (AMD EPYC).", "r²SCAN single point, with a search for lower states, in our DFT code, 2 runs (48 atoms): 26 to 41 s each on 8 vCPUs (AMD EPYC, Intel Xeon).", "r²SCAN single point of a reference in our DFT code, 2 runs (4 to 12 atoms): 5 to 6 s each on 8 vCPUs (AMD EPYC)."]}